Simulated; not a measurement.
{"formula": "ZnSiN2", "space_group": "Pna2_1", "property": "electric field gradients and quadrupole couplings", "method": {"name": "r²SCAN", "program": "dft", "known_error": "In our tests on 74 crystals, 83 quadrupole couplings of various elements lay typically 10% from the measured ones, and within 25% four times in five, though small ones can be far off."}, "notes": ["The gradients are for atoms at rest. Vzz is the tensor's principal value of largest size. A coupling is the size of eQVzz/h, for the isotope's tabulated quadrupole moment Q (Stone, IAEA, INDC(NDS)-0833, 2021). A site's number counts its element's sites in the structure's order.", "The remaining notes are on the crystal's structure and ground state.", "The gap in r²SCAN is typically 20 to 30% too narrow, by our tests."], "caution": "Some of these results are doubtful; see the notes after them.", "structure": {"cell": {"a": 5.235, "b": 6.254, "c": 5.022}, "sites": [["Zn", "4a", 0.0837, 0.1245, 0], ["Si", "4a", 0.0727, 0.6251, 0.0009], ["N", "4a", 0.0555, 0.5988, 0.3468], ["N", "4a", 0.1077, 0.1519, 0.4055]], "relaxed_in": "r²SCAN", "starting_structure": "a calculated one from the Materials Project"}, "values": {"sites": {"Zn": {"Vzz_1e21_V_per_m2": 1.77, "asymmetry": 0.85, "isotope": "67Zn", "quadrupole_coupling_size_MHz": 5.21, "highest_NQR_line_MHz": 1.41}, "Si": {"Vzz_1e21_V_per_m2": 0.51, "asymmetry": 0.67}, "N1": {"Vzz_1e21_V_per_m2": -1.47, "asymmetry": 0.72, "Vzz_axis": "at 86° to its shortest bond (to Si)", "isotope": "14N", "quadrupole_coupling_size_MHz": 0.725, "highest_NQR_line_MHz": 0.675}, "N2": {"Vzz_1e21_V_per_m2": 0.99, "asymmetry": 0.97, "Vzz_axis": "at 17° to its shortest bond (to Si)", "isotope": "14N", "quadrupole_coupling_size_MHz": 0.491, "highest_NQR_line_MHz": 0.487}}}, "ground_state": {"method": "r²SCAN", "program": "dft", "energy_above_hull_meV_per_atom": 0, "magnetic_order": "none"}, "notes_on_the_results": {"notes": ["By Löwdin's projections, N1's p orbital along the axis of Vzz holds 1.66 electrons, and the two across it 1.53 each on average; N2's p orbital along the axis of Vzz holds 1.47 electrons, and the two across it 1.62 each on average. These counts move charge from anions to cations, so they compare only between sites with like neighbours, and to about 0.03 electron. So small an imbalance says little about the gradient.", "Where the asymmetry is near 1, Vzz's sign and axis say little."]}, "run_times": {"this_property": ["r²SCAN single point with electric field gradients (16 atoms, 240 k-points): 9 s on 4 vCPUs (AMD EPYC).", "r²SCAN single point (16 atoms, 240 k-points): 13 s on 4 vCPUs (AMD EPYC).", "Together these used 88 vCPU-seconds."]}}